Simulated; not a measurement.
{"formula": "Nb6InSn", "space_group": "Pm-3", "property": "optical response and colour of a metal", "method": {"name": "r²SCAN", "program": "dft", "known_error": "In our tests on 21 metals, its reflectance near 633 nm missed the measured one by 4 percentage points in the median, but by 19 to 28 in copper, TiN and AuAl₂, and in an earlier test by 38 in VN."}, "notes": ["The spectrum is that of independent particles, without local fields or spin–orbit coupling. The free electrons' damping isn't calculated, but taken as 0.1 eV. The transitions between bands are smeared by 0.1 eV, and their lifetimes, which would smooth peaks and dips, are left out.", "A reflectance is a flat surface's at normal incidence, and the colour is that of its mirror reflection in daylight. They and ε are means over polarisations. The film is free-standing and has that mean ε, and the sunlight is AM1.5G. The sphere is far smaller than the wavelength, and a value for a range is a mean over photon energy. The dip is the lowest clear local minimum from 390 to 750 nm, and its place is only rough.", "These are the figures of the magnetic order that is given, and can change much with that order. The plasma energy and colour can be far off if the moments are false.", "The lowest plasmon is taken as the first energy at which ε₁ rises through zero with an ε₂ under 2, or under 5 if that zero is sharp. The strongest peak of energy loss can lie far higher. Over 8 eV ε₁ often grazes zero, so the plasmon can be many eV wide, and another zero could have counted. Its energy hasn't been tested against measurement."], "caution": "The crystal's structure or ground state is in some doubt; see the notes after the results.", "values": {"unscreened_plasma_energy_of_free_electrons_eV": 3.7, "lowest_plasmon_eV": 19.56, "interband_onset_eV": null, "reflectance_percent": {"450 nm": 55, "550 nm": 55, "633 nm": 60, "650 nm": 60}, "permittivity_at_633_nm": {"ε1": -2.2, "ε2": 27}, "dip_in_reflectance": {"wavelength_nm": 520, "reflectance_percent": 54}, "interband_ε2": {"0.5 eV": 104, "0.75 eV": 47, "1 eV": 28, "1.25 eV": 32, "1.5 eV": 32, "2 eV": 26, "3 eV": 21, "5 eV": 8.9}, "plasmonic_quality_−ε1/ε2_at_633_nm": 0.08, "colour_CIELAB": {"L*": 80, "a*": 3, "b*": 1, "C*": 3}, "sunlight_absorbed_by_an_opaque_piece_percent": 39, "daylight_through_a_10_nm_film_percent": 19, "absorption_of_a_small_sphere_in_water_um2_per_um3": {"400 to 700 nm": 11, "700 to 1350 nm": 4.4}, "mean_interband_ε2_from_800_to_2500_nm": 42}, "structure": {"cell": {"a": 5.307}, "sites": [["Nb", "6f", 0.2518, 0, 0.5], ["In", "1a", 0, 0, 0], ["Sn", "1b", 0.5, 0.5, 0.5]], "relaxed_in": "r²SCAN", "starting_structure": "a calculated one, made by putting other elements into a structure from the Materials Project or the Crystallography Open Database and relaxing it with the learned potential PET-OMat"}, "ground_state": {"method": "r²SCAN", "program": "dft", "energy_above_hull_meV_per_atom": 20, "magnetic_order": "ferromagnetic", "kind_of_order_is_decided_in_this_method": false}, "notes_on_the_results": {"notes": ["The mean ε₁ first rises through zero at 1.11 eV, but with an ε₂ of 31 that is too damped to count as a plasmon. The lowest zero that is sharp, or has little loss, is the plasmon at 19.56 eV.", "The mean ε₂ of the transitions between bands is already over 1 at 0.3 eV, the lowest energy that is looked at, so no onset is given. A clear window, in which it stays under 1 just above the plasmon, is looked for only where the plasmon lies under 5 eV.", "The absorption of a small sphere of it in water has no strong, clear peak between 0.5 and 5 eV, but rises to 61 μm² per μm³ by 5 eV. The sphere's plasmon needs ε₁ near −3.5 and a small ε₂.", "The remaining notes are on the crystal's structure and ground state.", "Learned potentials relaxed some other structures of this formula and put them higher, and DFT didn't calculate them, so one may still be lower.", "The magnetic order is undecided, since the lowest states are too close to rank with confidence. DFT often gives a metal weak moments that the real one lacks, so this one's may not be real.", "The moments vanish in a run with spin–orbit coupling, so the magnetic order that is given may exist only without it."]}, "run_times": {"this_property": ["r²SCAN single point with independent-particle optics (8 atoms, 686 k-points, 74 empty bands, spin-polarised): 15 min on 4 vCPUs (AMD EPYC)."]}}